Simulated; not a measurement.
{"material": "amorphous SiO₂/largely crystalline HfO₂ with an oxide layer of 75% B and 25% La", "family": "dipole layers between amorphous silica and largely crystalline hafnia", "design": {"dopant": "B", "codopant": "La", "share": 25}, "added_cations_1e14_per_cm2": {"B": 5.44, "La": 1.81}, "method": "Learned potentials made this structure. NEP89 quenched the two films, and PET-MAD relaxed them, and then, with every mass set to 25 u, melted the middle of the stack at 5000 K, held it at 3200 K for 4.5 ps, cooled it to 1400 K in 9 ps and then to 100 K, and relaxed it. r²SCAN at 500 eV (PAW, Γ point, dipole correction) then relaxed it for up to 12 steps, towards 0.12 eV/Å. Atoms tagged 0 stayed where the potentials put them, and those tagged 2 moved as one body. The undoped stacks' and crystalline oxides' values were calculated beforehand in the DFT code, with the same PAW files. A threshold shift is the vacuum step of a blank, which is the same stack with a layer of HfO₂, less this stack's.", "check_against_measurements": "This method missed its check: for six elements, differences between mean shifts were 0.32 V off, where 0.25 was allowed and predicting no change gives 0.44. That supports a large change's direction, and not its size. The other quantities are unchecked.", "limits": "There is no silicon channel, gate metal or fixed charge, and the layer was put at the interface by hand. The potentials have no explicit long-range electrostatics. PET-MAD's energies favour large dipoles more than r²SCAN's do, so it probably exaggerates differences between layers. The slab's free faces can set its gap. The melt's height is fixed by an assumed volume for each oxide, which the added thickness mostly repeats.", "note": "This is one small glass. Its step scatters from glass to glass by 0.6 to 1.2 V, depending on the layer, so only the mean of many is a prediction. A state's shares are as the DFT code divides it among the atoms, and another division would give other shares.", "zero_of_the_shifts": "The blank only adds HfO₂ to HfO₂, which should shift nothing, yet its vacuum step lies 0.26 ± 0.05 V from that of the stack with no layer, for an unknown cause. So the zero of these shifts is unsure by about that much, and those from the blank were mostly more negative than the measured ones.", "threshold_shift_of_all_cells_V": {"mean": -0.348, "standard_error": 0.078, "cells": 126, "mean_from_the_stack_with_no_layer": -0.085}, "r2SCAN": {"vacuum_step_hafnia_less_silica_eV": -1.67, "slab_gap_eV": 4.058, "highest_filled_state_shares": {"O": 0.91, "Si": 0.0, "Hf": 0.04, "B": 0.02, "La": 0.03}, "lowest_empty_state_shares": {"O": 0.4, "Si": 0.0, "Hf": 0.6, "B": 0.0, "La": 0.0}, "threshold_shift_V": 0.874, "largest_force_left_eV_per_angstrom": 0.389, "dopants": {"B": {"effective_coordination_number": 2.65, "oxygen_bond_angstrom": 1.336, "share_of_its_oxygens_on_Si": 0.21, "share_of_its_oxygens_on_Hf": 0.5}, "La": {"effective_coordination_number": 4.86, "oxygen_bond_angstrom": 2.388, "share_of_its_oxygens_on_Si": 0.08, "share_of_its_oxygens_on_Hf": 0.69}}, "Si_O_Si_bridges": 46, "oxygens_on_one_Si": 4, "O_O_bonds": 0}, "structure_from_the_learned_potentials": {"cell_angstrom": [10.5, 10.5, 29.0], "elements": "O Si O O Si O O O Si O O O Si Si O O Si O O Si Si Si O O O O O O O Si Si O O Si O Si Si O Si O O O O O O O Si O O Si O Si O Si O Si O O O Si O O O Si O O Si Si O O O O O O Hf O O Hf O Hf O Hf O O Hf O O O O O O Hf O O Hf Hf O O Hf O Hf O O O O O O Hf Hf Hf O Hf O Hf Hf O Hf O O O O Hf O O O Hf Hf O O Hf O O O Hf O O Hf O O O Hf O O O B O O O O La O O O O B O B La O B O O B B", "tags": "11101001111001111000000001101101110011010000100011111010011010010000101122212222121121212211212111112211211111222112112211221221122212111222122111111111111111111111", "positions_angstrom": [[9.993, 0.45, 12.619], [9.666, 9.432, 12.138], [5.936, 6.106, 9.189], [5.727, 4.44, 7.404], [1.979, 8.32, 11.44], [9.86, 3.636, 6.004], [4.069, 10.345, 7.743], [7.438, 7.688, 10.338], [0.49, 1.599, 12.089], [6.815, 3.797, 9.73], [6.038, 7.259, 12.468], [3.89, 1.062, 5.4], [5.192, 7.603, 6.188], [5.991, 0.788, 11.007], [0.139, 5.439, 12.769], [3.218, 5.826, 9.231], [1.707, 6.414, 9.311], [2.062, 2.992, 5.753], [9.553, 6.292, 6.162], [6.739, 4.906, 8.561], [4.602, 10.347, 6.197], [10.162, 10.208, 6.63], [0.714, 2.523, 7.94], [4.682, 3.587, 5.316], [3.867, 2.398, 7.659], [8.699, 8.781, 13.221], [2.059, 1.333, 12.373], [0.279, 1.008, 5.833], [8.881, 2.291, 9.242], [8.436, 8.6, 9.465], [3.622, 2.554, 6.039], [0.958, 5.484, 10.385], [4.675, 1.132, 11.902], [6.066, 8.13, 11.089], [6.201, 0.14, 6.365], [4.479, 6.776, 9.032], [1.52, 5.527, 11.924], [0.445, 1.607, 10.453], [4.22, 1.172, 8.685], [3.096, 1.06, 9.864], [7.399, 4.626, 5.428], [4.439, 8.884, 5.49], [8.222, 4.952, 7.875], [5.248, 6.187, 5.393], [5.646, 1.125, 9.438], [1.017, 6.368, 7.869], [5.783, 4.693, 5.811], [9.318, 7.638, 8.498], [0.591, 8.683, 12.14], [9.578, 4.213, 12.814], [3.022, 9.536, 11.628], [3.189, 0.652, 11.451], [6.788, 0.038, 15.987], [8.778, 4.847, 6.328], [6.257, 9.726, 11.332], [7.301, 9.563, 6.868], [8.658, 9.953, 6.089], [8.716, 3.943, 11.458], [2.352, 6.912, 12.165], [10.303, 7.266, 7.253], [7.271, 1.729, 11.323], [10.142, 0.188, 8.184], [4.367, 7.405, 7.558], [7.966, 2.921, 10.433], [7.586, 9.566, 8.47], [0.325, 8.695, 6.6], [10.347, 1.604, 8.951], [0.586, 2.57, 6.325], [8.613, 4.593, 14.078], [6.732, 8.081, 6.465], [9.228, 9.481, 10.561], [1.776, 7.957, 9.851], [8.769, 9.44, 21.67], [5.27, 6.717, 21.869], [1.771, 8.191, 23.255], [7.009, 5.329, 20.053], [3.512, 1.796, 23.678], [0.016, 0.355, 22.148], [5.263, 4.188, 21.672], [0.017, 5.604, 22.155], [8.528, 7.991, 17.911], [5.272, 8.19, 23.259], [3.576, 5.275, 19.818], [10.008, 2.192, 16.299], [7.018, 0.353, 22.156], [3.45, 8.013, 19.653], [7.016, 1.793, 23.684], [1.924, 2.535, 17.952], [0.02, 9.486, 23.622], [1.768, 6.717, 21.867], [7.013, 8.049, 19.894], [8.791, 4.03, 19.626], [1.766, 1.467, 21.863], [0.064, 7.396, 16.281], [8.764, 2.94, 23.26], [1.803, 9.162, 19.558], [3.538, 0.046, 20.097], [3.658, 5.729, 16.254], [6.853, 1.222, 18.208], [3.522, 2.792, 19.926], [1.764, 2.939, 23.256], [7.023, 9.487, 23.632], [1.636, 5.441, 18.126], [8.728, 0.393, 18.081], [3.519, 7.047, 23.678], [2.012, 0.076, 18.132], [4.1, 3.606, 13.805], [5.284, 3.94, 19.551], [0.277, 1.111, 17.995], [3.601, 6.473, 18.016], [0.016, 1.792, 23.68], [3.518, 5.604, 22.154], [8.769, 6.717, 21.868], [3.552, 1.372, 18.514], [1.741, 3.946, 19.471], [8.767, 1.47, 21.866], [10.442, 6.555, 18.215], [0.004, 8.025, 19.602], [3.522, 9.489, 23.63], [0.021, 7.044, 23.683], [7.564, 2.699, 16.591], [8.749, 9.316, 19.505], [5.275, 9.438, 21.674], [5.268, 1.466, 21.87], [8.763, 5.356, 18.092], [8.771, 8.191, 23.256], [7.017, 5.602, 22.157], [0.002, 5.258, 20.049], [2.535, 4.321, 12.199], [3.517, 0.353, 22.153], [7.007, 4.235, 23.633], [1.774, 9.438, 21.669], [5.15, 2.581, 17.946], [5.264, 2.941, 23.258], [7.012, 0.083, 19.966], [0.057, 0.063, 19.896], [5.213, 9.089, 19.574], [8.758, 4.19, 21.675], [7.021, 7.043, 23.684], [1.764, 4.188, 21.673], [7.017, 6.652, 18.423], [0.009, 4.235, 23.629], [3.513, 4.238, 23.63], [6.382, 5.357, 13.882], [5.676, 0.592, 15.67], [10.299, 2.776, 19.227], [4.656, 1.295, 15.522], [4.661, 5.344, 12.25], [5.329, 7.737, 17.966], [4.984, 4.009, 15.747], [4.705, 7.906, 10.201], [1.771, 8.073, 17.666], [5.495, 5.222, 18.014], [7.79, 6.428, 15.468], [0.769, 8.495, 16.753], [7.161, 2.789, 19.483], [7.657, 5.539, 14.48], [8.611, 8.652, 15.448], [10.492, 2.881, 12.941], [5.69, 5.986, 12.846], [5.184, 0.047, 18.163], [0.214, 9.729, 16.61], [8.791, 2.502, 16.35], [3.791, 4.376, 12.78]]}, "structure_after_r2SCAN": {"cell_angstrom": [10.5, 10.5, 29.0], "elements": "O Si O O Si O O O Si O O O Si Si O O Si O O Si Si Si O O O O O O O Si Si O O Si O Si Si O Si O O O O O O O Si O O Si O Si O Si O Si O O O Si O O O Si O O Si Si O O O O O O Hf O O Hf O Hf O Hf O O Hf O O O O O O Hf O O Hf Hf O O Hf O Hf O O O O O O Hf Hf Hf O Hf O Hf Hf O Hf O O O O Hf O O O Hf Hf O O Hf O O O Hf O O Hf O O O Hf O O O B O O O O La O O O O B O B La O B O O B B", "tags": "11101001111001111000000001101101110011010000100011111010011010010000101122212222121121212211212111112211211111222112112211221221122212111222122111111111111111111111", "positions_angstrom": [[9.91, 0.503, 12.564], [9.675, 9.474, 12.062], [5.937, 6.107, 9.185], [5.727, 4.44, 7.404], [2.007, 8.362, 11.428], [9.86, 3.636, 6.004], [4.069, 10.345, 7.743], [7.461, 7.681, 10.33], [0.513, 1.574, 12.064], [6.823, 3.81, 9.74], [6.06, 7.339, 12.469], [3.89, 1.062, 5.4], [5.192, 7.603, 6.188], [6.013, 0.806, 10.978], [0.102, 5.454, 12.786], [3.216, 5.833, 9.254], [1.704, 6.421, 9.315], [2.062, 2.992, 5.753], [9.553, 6.292, 6.162], [6.739, 4.906, 8.561], [4.602, 10.347, 6.197], [10.162, 10.208, 6.63], [0.714, 2.523, 7.94], [4.682, 3.587, 5.316], [3.867, 2.398, 7.659], [8.755, 8.698, 13.087], [2.064, 1.25, 12.375], [0.279, 1.008, 5.833], [8.87, 2.263, 9.214], [8.44, 8.601, 9.448], [3.622, 2.554, 6.039], [0.965, 5.515, 10.419], [4.702, 1.104, 11.877], [6.094, 8.16, 11.064], [6.201, 0.14, 6.365], [4.479, 6.776, 9.032], [1.504, 5.576, 11.965], [0.472, 1.611, 10.437], [4.22, 1.172, 8.685], [3.103, 1.06, 9.866], [7.399, 4.626, 5.428], [4.439, 8.884, 5.49], [8.222, 4.952, 7.875], [5.248, 6.187, 5.393], [5.658, 1.154, 9.416], [1.017, 6.368, 7.869], [5.783, 4.693, 5.811], [9.318, 7.638, 8.498], [0.659, 8.857, 12.115], [9.626, 4.157, 12.752], [3.116, 9.512, 11.601], [3.224, 0.627, 11.441], [7.375, -0.595, 15.521], [8.778, 4.847, 6.328], [6.321, 9.751, 11.278], [7.301, 9.563, 6.868], [8.658, 9.953, 6.089], [8.818, 3.914, 11.374], [2.291, 6.974, 12.221], [10.303, 7.266, 7.253], [7.281, 1.755, 11.322], [10.142, 0.188, 8.184], [4.367, 7.405, 7.558], [7.98, 2.917, 10.401], [7.586, 9.566, 8.47], [0.325, 8.695, 6.6], [10.347, 1.604, 8.951], [0.586, 2.57, 6.325], [8.611, 4.38, 14.002], [6.732, 8.081, 6.465], [9.259, 9.505, 10.496], [1.783, 7.964, 9.854], [9.406, 8.594, 21.116], [5.906, 5.871, 21.316], [2.407, 7.345, 22.701], [7.631, 4.516, 19.459], [4.148, 0.949, 23.125], [0.653, -0.491, 21.595], [5.9, 3.342, 21.119], [0.653, 4.758, 21.602], [9.277, 7.148, 17.448], [5.909, 7.344, 22.706], [4.198, 4.446, 19.278], [10.671, 1.269, 15.701], [7.654, -0.493, 21.602], [4.077, 7.181, 19.161], [7.652, 0.947, 23.13], [2.565, 1.726, 17.414], [0.656, 8.64, 23.068], [2.404, 5.87, 21.313], [7.638, 7.238, 19.262], [9.399, 3.225, 19.057], [2.403, 0.621, 21.309], [0.716, 6.593, 15.749], [9.4, 2.094, 22.706], [2.455, 8.334, 19.017], [4.176, -0.788, 19.558], [4.173, 4.941, 15.727], [7.491, 0.404, 17.661], [4.163, 1.976, 19.397], [2.401, 2.093, 22.702], [7.66, 8.64, 23.078], [2.253, 4.628, 17.61], [9.347, -0.531, 17.455], [4.156, 6.201, 23.125], [2.666, -0.733, 17.604], [4.386, 3.36, 13.289], [5.928, 3.134, 18.978], [0.934, 0.285, 17.451], [4.2, 5.676, 17.484], [0.653, 0.946, 23.126], [4.154, 4.758, 21.6], [9.405, 5.871, 21.314], [4.192, 0.561, 18.005], [2.366, 3.133, 18.927], [9.403, 0.624, 21.313], [11.053, 5.747, 17.682], [0.691, 7.2, 19.092], [4.158, 8.643, 23.077], [0.658, 6.198, 23.13], [8.285, 1.917, 16.128], [9.386, 8.479, 18.986], [5.912, 8.592, 21.12], [5.904, 0.62, 21.316], [9.41, 4.53, 17.512], [9.407, 7.344, 22.703], [7.654, 4.756, 21.604], [0.618, 4.425, 19.503], [2.529, 4.385, 12.274], [4.154, -0.493, 21.599], [7.644, 3.389, 23.08], [2.41, 8.592, 21.116], [5.773, 1.758, 17.38], [5.9, 2.095, 22.705], [7.669, -0.727, 19.419], [0.683, -0.747, 19.337], [5.843, 8.257, 19.02], [9.395, 3.344, 21.122], [7.658, 6.197, 23.131], [2.401, 3.342, 21.119], [7.623, 5.844, 17.72], [0.646, 3.389, 23.076], [4.149, 3.392, 23.077], [6.493, 5.339, 13.696], [6.302, -0.064, 15.073], [10.894, 1.953, 18.629], [5.301, 0.625, 14.799], [4.613, 5.503, 12.246], [5.894, 6.937, 17.427], [5.452, 3.237, 15.169], [4.73, 7.922, 10.181], [2.472, 7.257, 17.112], [6.082, 4.4, 17.422], [7.862, 6.062, 15.526], [1.466, 7.66, 16.208], [7.782, 1.972, 18.93], [7.69, 5.338, 14.404], [9.27, 8.178, 15.213], [10.588, 2.879, 12.917], [5.711, 6.059, 12.801], [5.814, -0.764, 17.627], [0.938, 8.918, 16.069], [9.483, 1.681, 15.814], [3.866, 4.383, 12.628]]}, "run_times": ["melt and quench of 2 cells with the learned potential PET-MAD, 64 runs (164 atoms): 2,804 to 8,060 s each on 4 vCPUs (AMD EPYC, Intel Xeon).", "r²SCAN relaxation, 128 runs (164 atoms): 140 to 1,223 s each on 16 vCPUs (AMD EPYC, Intel Xeon).", "HSE06 single point, 4 runs (164 atoms): 433 to 554 s each on 16 vCPUs (AMD EPYC)."]}